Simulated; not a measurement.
{"formula": "Na2SiSe4", "space_group": "C2/m", "property": "refractive index and optical absorption", "method": {"name": "r²SCAN+rVV10 by independent particles, moved to HSE06's gap, without excitons, local fields, phonons or spin–orbit coupling", "program": "dft", "known_error": "In our tests on 54 crystals with direct gaps over 1.2 eV, it missed the refractive index measured below the gap by 3% on average, while Abbe numbers were about a quarter too high, and absorption near the edge was often only half the measured."}, "notes": ["Local fields, which are strong in a molecule or a molecular ion, would lower the index most along its bonds, and can halve the birefringence.", "The onsets share the error of HSE06's gap. In our tests on 150 semiconductors to which it gave 1 to 4 eV, HSE06 missed the measured gap by 0.3 eV on average, and was up to about 1 eV too narrow in ionic ones.", "Coordinates of k are in the reciprocal axes of the conventional cell.", "The remaining notes are on the crystal's structure and ground state.", "The gap in r²SCAN+rVV10 is typically 20 to 30% too narrow, by our tests."], "caution": "Some of these results are doubtful; see the notes after them.", "values": {"refractive_index_at_long_wavelengths": 2.37, "electronic_permittivity": 5.61, "refractive_index_at_589_nm": 2.72, "refractive_index_at_589_nm_by_polarisation": {"at 7° from c": 2.32, "along b": 2.46, "nearly perpendicular to the bc plane": 3.27}, "birefringence_at_long_wavelengths": 0.554, "birefringence_at_589_nm": 0.95, "abbe_number": null, "onset_of_direct_absorption_at_1_per_μm_eV": 2.18, "onset_above_band_gap_eV": 0.45, "onset_of_direct_absorption_at_10_per_μm_eV": 2.64, "direct_absorption_at_589_nm_per_μm": 0.41, "efficiency_of_an_ideal_solar_cell_0.5_μm_thick_by_direct_absorption_percent": 14.9}, "structure": {"cell": {"a": 12.907, "b": 7.238, "c": 9.018, "beta": 119.25}, "sites": [["Na", "4i", 0.1149, 0, 0.3622], ["Na", "4i", 0.3599, 0, 0.2104], ["Si", "4i", 0.3293, 0, 0.7647], ["Se", "4i", 0.1424, 0, 0.7048], ["Se", "4i", 0.3834, 0, 0.5684], ["Se", "8j", 0.1064, 0.248, 0.0563]], "relaxed_in": "r²SCAN+rVV10", "starting_structure": "a guess, made by putting other elements into another crystal's structure, and relaxing or resizing it with learned potentials"}, "ground_state": {"method": "r²SCAN+rVV10", "program": "dft", "energy_above_hull_meV_per_atom": 68, "magnetic_order": "none"}, "notes_on_the_results": {"notes": ["Every transition is moved up by 0.57 eV, which makes the least direct gap 2.08 eV, as in HSE06. The band gap in HSE06 is 1.74 eV, and without phonons nothing is absorbed between the two.", "The transition across r²SCAN+rVV10's least direct gap, at a point near k = (0.65, 0, −0.15), is weak: its Kane energy 2|p|²/m is 0.24 eV, as a mean over polarisations. The first transition at that point whose mean Kane energy is 1 eV or more lies 0.45 eV higher.", "Some polarisation reaches 1 per μm at 2.09 eV, and at 2.61 eV all of them do, a spread of 0.52 eV. The first polarisation lies along b and the last at 19° from c, 90° apart.", "Up to 9 eV, the mean ε₂, smoothed by 0.1 eV, has peaks of 4.9 at 3.4 eV, 6.7 at 6.6 eV and 7.4 at 7.9 eV.", "Light of 589 nm lies above the direct gap, so the index there is the real part of a complex one, which we haven't tested and which can change fast with the wavelength. The mean index rises by 0.3196 from 656 to 486 nm, for an Abbe number of 5.4, which doesn't count, since the crystal absorbs at or near those wavelengths.", "Sunlight (AM1.5G) offers 21.5 mA/cm² above the band gap of 1.74 eV, of which a film 500 nm thick on a mirror, with no reflection at its front, absorbs 11.4 by direct transitions. With only the radiative loss of a perfect absorber with that gap, a film's efficiency would be 14.9%. With so indirect a gap a real film also absorbs with a phonon's help, as silicon does, and could be far more efficient."]}, "run_times": {"this_property": ["HSE06 single point with band energies (14 atoms, 45 k-points, bands at 6 k-points): 47 s on 16 vCPUs (Intel Xeon).", "r²SCAN+rVV10 single point with independent-particle optics (14 atoms, 48 k-points, 153 bands, k·p interpolation between the k-points): 3.3 min on 4 vCPUs (Intel Xeon).", "r²SCAN+rVV10 single point with independent-particle optics (14 atoms, 48 k-points, 1 k-point for the optics, 26 empty bands): 65 s on 4 vCPUs (Intel Xeon).", "Together these used 30 vCPU-minutes."]}}